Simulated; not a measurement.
{"formula": "AlVO4", "space_group": "I-4", "property": "point defect", "of": {"defect": "Cl on O's site"}, "method": {"name": "r²SCAN supercell at one k-point, searched from several starting structures in PBEsol, corrected for its size, and set against HSE06's band edges", "program": "VASP 6.6.1, with our DFT code for the band edges and the permittivity, and pydefect 0.10.1 for the correction"}, "notes": ["Charges from +1 to −1 were calculated, in a supercell of 48 atoms whose images lie 11.1 Å apart. There, at one mean-value k-point, away from Γ, VASP relaxed ten defect structures with PBEsol, and then, with r²SCAN, the best at each charge that the defect held. A relaxation stops, often at its first step in the second functional, once it is predicted to gain under 4 meV more in the first or 8 meV in the second, and that gain is counted. One that runs out of steps may have up to 50 meV left. The size correction (after Kumagai and Oba) uses a static permittivity of 4.4 to 4.5 by axis.", "The remaining notes are on the crystal's structure and ground state.", "In our tests on thirteen oxides of pentavalent V, the gap in r²SCAN was from 13% narrower than the measured one to 30% wider, and more often wider."], "caution": "Some of these results are doubtful; see the notes after them.", "values": {"stable_charges": null, "transition_levels": null, "formation_energy_with_fermi_level_at_valence_band_top_eV": null, "formation_energy_with_fermi_level_in_mid_gap_eV": null}, "structure": {"cell": {"a": 5.547, "c": 7.937}, "sites": [["Al", "2a", 0, 0, 0], ["V", "2c", 0, 0.5, 0.25], ["O", "8g", 0.0438, 0.2536, 0.1267]], "relaxed_in": "r²SCAN", "starting_structure": "a calculated one from the Open Quantum Materials Database"}, "ground_state": {"method": "r²SCAN", "program": "our DFT code", "energy_above_hull_meV_per_atom": 40, "magnetic_order": "none"}, "notes_on_the_results": {"notes": ["The band edges are HSE06's, by our DFT code, 5.0 eV apart. Aligned by the mean electrostatic potential, HSE06's valence-band top lies 0.74 eV below r²SCAN's, and its conduction-band bottom 0.50 eV above r²SCAN's, whose gap is 3.78 eV with the supercell's settings. Unless it is said below, a deep level stays put while those edges move, so its depth changes by that edge's shift.", "The defect's levels aren't settled, since at a charge of +1, 0 and −1 the whole cell rearranged. Started from the same rearrangement, the perfect supercell gains nothing that matters in PBEsol, so the rearrangement is the defect's own, and reaches too far for this cell.", "These further numbers aren't settled. States at a charge of +1, 0 and −1 aren't counted, since the whole cell rearranged. If they are counted, then by r²SCAN's own states, at +1, 0 and −1, (+1/0) lies 2.03 eV below the conduction-band bottom, and the uncounted state at a charge of −1 misses being stable by 0.40 eV. The formation energy in mid-gap is then 1.76 eV, under the conditions of growth that favour the defect most.", "The remaining notes are on the crystal's structure and ground state.", "The crystal's relaxation moved far from the starting structure.", "The crystal lies 40 meV per atom above another structure of this formula, one from the Materials Project in space group P-1."], "on_the_method": {"known_error": "Twenty donors' levels were 0.15 eV from measured ones on average, but the seven deeper than 0.1 eV were 0.4 off and the worst 1.4; formation energies were 0.5 eV off for Schottky and Frenkel pairs, nearly all in halides, and a like calculation of neutral oxygen vacancies was 0.8 eV off."}}, "run_times": {"this_property": ["Our DFT code, r²SCAN single point (6 atoms, 4×4×4 k-mesh): 5 s on 4 vCPUs (AMD EPYC).", "Our DFT code, HSE06 single point with band energies (6 atoms, 4×4×4 k-mesh, bands at 1 k-point): 13 s on 16 vCPUs (AMD EPYC).", "Our DFT code, r²SCAN single point with band energies (6 atoms, 6×6×6 k-mesh, bands at 4 k-points): 6 s on 4 vCPUs (AMD EPYC).", "Our DFT code, r²SCAN DFPT Γ-point phonons, permittivity and Born charges with their ground state (6 atoms, 4×4×4 k-mesh, further k-points of its own for the field's response): 20 s on 4 vCPUs (AMD EPYC).", "pydefect, finite-size charge corrections, 10 runs: 2 to 3 s each on 4 vCPUs (AMD EPYC), summing to 22 s.", "Its runs, timed or not, include those on the perfect crystal, and any on an element, but not those behind its hull of competing phases."]}}